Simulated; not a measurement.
{"formula": "BaInF5", "space_group": "P2_1/c", "property": "spin–orbit splittings at the band edges", "method": {"name": "r²SCAN with spin–orbit coupling", "program": "dft", "known_error": "In our tests on 11 semiconductors with no atom heavier than tellurium, r²SCAN's split-off energies were typically 5% under the measured ones (in Carrier and Wei, arXiv:cond-mat/0403409), while its gaps are usually too narrow, and its spin splittings have had only one test against measurement (Sakano et al., arXiv:1205.3005)."}, "notes": ["The bands, and so the gap, were made self-consistent with spin–orbit coupling, with no atom moved.", "The crystal has an inversion, which with time reversal keeps every level twofold, so no band's spins are split.", "Coordinates of k are in the reciprocal axes of the conventional cell.", "The remaining notes are on the crystal's structure and ground state.", "The gap of a halide in r²SCAN is typically 25 to 35% too narrow, by our tests."], "caution": "The crystal's structure or ground state is in some doubt; see the notes after the results.", "values": {"r²SCAN_gap_without_the_coupling_eV": 5.84, "r²SCAN_gap_with_the_coupling_eV": 5.84, "valence_top_at": "zone-boundary point k = (0.5, 0, 0)", "conduction_bottom_at": "Γ", "valence_spin_splitting_meV": 0, "valence_spin_splitting_coefficient_α_eV_Å": 0, "conduction_spin_splitting_meV": 0, "conduction_spin_splitting_coefficient_α_eV_Å": 0}, "structure": {"cell": {"a": 7.588, "b": 7.707, "c": 15.619, "beta": 95.66}, "sites": [["Ba", "4e", 0.003, 0.1484, 0.363], ["Ba", "4e", 0.303, 0.6547, 0.4131], ["In", "4e", 0.1923, 0.1806, 0.1247], ["In", "4e", 0.4947, 0.1196, 0.3378], ["F", "4e", 0.0073, 0.5165, 0.604], ["F", "4e", 0.0243, 0.2006, 0.705], ["F", "4e", 0.0392, 0.1705, 0.5357], ["F", "4e", 0.3107, 0.6588, 0.2428], ["F", "4e", 0.3102, 0.5022, 0.907], ["F", "4e", 0.3109, 0.6999, 0.0693], ["F", "4e", 0.3165, 0.0455, 0.2301], ["F", "4e", 0.3314, 0.1707, 0.8487], ["F", "4e", 0.3555, 0.0804, 0.0401], ["F", "4e", 0.3984, 0.1386, 0.6499]], "relaxed_in": "r²SCAN", "starting_structure": "a calculated one from the Materials Project"}, "ground_state": {"method": "r²SCAN", "program": "dft", "energy_above_hull_meV_per_atom": 21, "magnetic_order": "none"}, "notes_on_the_results": {"notes": ["Without the coupling, neither edge is a threefold level that lies clear of the other bands, so no split-off energy is given.", "The remaining notes are on the crystal's structure and ground state.", "Learned potentials relaxed some other structures of this formula and put them higher, and DFT didn't calculate them, so one may still be lower."]}, "run_times": {"this_property": ["r²SCAN+SOC single point with band energies (56 atoms, 12 k-points, with a search for the band edges over many further k-points): 69 s on 16 vCPUs (AMD EPYC)."]}}